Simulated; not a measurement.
{"formula": "AuSnTe", "space_group": "P2_13", "property": "Mössbauer parameters", "of": {"nucleus": "119Sn"}, "method": {"name": "r²SCAN+rVV10", "program": "dft", "known_error": "In our tests its isomer shifts missed 27 measured ones by 0.12 mm/s on average, and its splittings were typically a quarter off, and too large for tin(II)."}, "notes": ["The parameters are for atoms at rest. Velocities are for the γ ray of 23.87 keV. The splitting has the sign of eQVzz, for the excited level's tabulated quadrupole moment Q of −132 mb (Stone, IAEA, INDC(NDS)-0833, 2021).", "The isomer shift is against CaSnO₃ or SnO₂, from the density at the nucleus by a straight line that is fitted to the measured shifts of 27 sites. How well it ranks similar crystals hasn't been tested.", "Spin–orbit coupling is left out, which can move the gradients at and beside Au, Sn and Te. In our tests it moved some heavy elements' by next to nothing, and Bi's in Bi₂Se₃ by over half."], "caution": "The crystal's structure or ground state is in some doubt; see the notes after the results.", "structure": {"cell": {"a": 6.768}, "sites": [["Au", "4a", 0.259, 0.259, 0.259], ["Sn", "4a", 0.8714, 0.8714, 0.8714], ["Te", "4a", 0.6219, 0.6219, 0.6219]], "relaxed_in": "r²SCAN+rVV10", "starting_structure": "a guess, made by putting other elements into another crystal's structure, and relaxing or resizing it with learned potentials"}, "values": {"sites": {"Sn": {"isomer_shift_mm_per_s": 2.65, "quadrupole_splitting_mm_per_s": -0.69, "Vzz_1e21_V_per_m2": 8.28, "asymmetry": 0, "Vzz_axis": "along ⟨111⟩ (towards a neighbouring Te)"}}}, "ground_state": {"method": "r²SCAN+rVV10", "program": "dft", "energy_above_hull_meV_per_atom": 0, "magnetic_order": "none"}, "notes_on_the_results": {"notes": ["By Löwdin's projections, Sn's valence shell holds 1.75 s and 2.34 p electrons, of which the p orbital along the axis of Vzz holds 0.68 electrons, and the two across it 0.83 each on average. These counts move charge from anions to cations, so they compare only between sites with like neighbours, and to about 0.03 electron. In our tests an imbalance of under 0.2 electron followed the gradient poorly. In a few test crystals an s electron was worth about +3.6 mm/s of shift, and a p electron −0.4.", "The remaining notes are on the crystal's structure and ground state.", "Learned potentials relaxed some other structures of this formula and put them higher, and DFT didn't calculate them, so one may still be lower."]}, "run_times": {"this_property": ["r²SCAN+rVV10 single point with electric field gradients, 2 runs (12 atoms): 21 s (432 k-points) and 23 s (686 k-points) on 16 vCPUs (Intel Xeon).", "r²SCAN+rVV10 single point (12 atoms, 432 k-points): 27 s on 16 vCPUs (Intel Xeon).", "Together these used 19 vCPU-minutes."]}}